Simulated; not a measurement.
{"material": "amorphous SiO₂/largely crystalline HfO₂ with an oxide layer of 75% Nb and 25% Sr", "family": "dipole layers between amorphous silica and largely crystalline hafnia", "design": {"dopant": "Sr", "codopant": "Nb", "share": 75}, "added_cations_1e14_per_cm2": {"Nb": 5.44, "Sr": 1.81}, "method": "Learned potentials made this structure. NEP89 quenched the two films, and PET-MAD relaxed them, and then, with every mass set to 25 u, melted the middle of the stack at 5000 K, held it at 3200 K for 4.5 ps, cooled it to 1400 K in 9 ps and then to 100 K, and relaxed it. r²SCAN at 500 eV (PAW, Γ point, dipole correction) then relaxed it for up to 12 steps, towards 0.12 eV/Å. Atoms tagged 0 stayed where the potentials put them, and those tagged 2 moved as one body. The undoped stacks' and crystalline oxides' values were calculated beforehand in the DFT code, with the same PAW files. A threshold shift is the vacuum step of a blank, which is the same stack with a layer of HfO₂, less this stack's.", "check_against_measurements": "This method missed its check: for six elements, differences between mean shifts were 0.32 V off, where 0.25 was allowed and predicting no change gives 0.44. That supports a large change's direction, and not its size. The other quantities are unchecked. No measured shift was compared for Nb. Measured with Sr alone, in other stacks: the most negative of five caps of unknown dose (Kirsch et al., Applied Physics Letters, 2008), whose shifts were 0.25 to 0.6 V in size (Sivasubramani et al., VLSI Symposium 2007).", "limits": "There is no silicon channel, gate metal or fixed charge, and the layer was put at the interface by hand. The potentials have no explicit long-range electrostatics. PET-MAD's energies favour large dipoles more than r²SCAN's do, so it probably exaggerates differences between layers. The slab's free faces can set its gap. The melt's height is fixed by an assumed volume for each oxide, which the added thickness mostly repeats.", "note": "This is one small glass. Its step scatters from glass to glass by 0.6 to 1.2 V, depending on the layer, so only the mean of many is a prediction. A state's shares are as the DFT code divides it among the atoms, and another division would give other shares.", "zero_of_the_shifts": "The blank only adds HfO₂ to HfO₂, which should shift nothing, yet its vacuum step lies 0.26 ± 0.05 V from that of the stack with no layer, for an unknown cause. So the zero of these shifts is unsure by about that much, and those from the blank were mostly more negative than the measured ones.", "threshold_shift_of_all_cells_V": {"mean": -0.516, "standard_error": 0.071, "cells": 128, "mean_from_the_stack_with_no_layer": -0.252}, "r2SCAN": {"vacuum_step_hafnia_less_silica_eV": -0.494, "slab_gap_eV": 3.312, "highest_filled_state_shares": {"O": 0.94, "Si": 0.0, "Hf": 0.05, "Nb": 0.01, "Sr": 0.0}, "lowest_empty_state_shares": {"O": 0.33, "Si": 0.01, "Hf": 0.03, "Nb": 0.64, "Sr": 0.0}, "threshold_shift_V": -1.328, "largest_force_left_eV_per_angstrom": 0.054, "dopants": {"Nb": {"effective_coordination_number": 4.9, "oxygen_bond_angstrom": 1.937, "share_of_its_oxygens_on_Si": 0.23, "share_of_its_oxygens_on_Hf": 0.58}, "Sr": {"effective_coordination_number": 5.4, "oxygen_bond_angstrom": 2.556, "share_of_its_oxygens_on_Si": 0.55, "share_of_its_oxygens_on_Hf": 0.45}}, "Si_O_Si_bridges": 41, "oxygens_on_one_Si": 14, "O_O_bonds": 0}, "structure_from_the_learned_potentials": {"cell_angstrom": [10.5, 10.5, 30.0], "elements": "O O Si O O O O O O Si Si Si Si O O Si O Si O O O Si Si O O Si O O Si O O O O Si O Si Si O O Si O O O O O O O O Si O O O Si O O O O Si Si Si Si O Si Si O O O O O Si O O Hf O O Hf O Hf Hf O O O Hf Hf O O Hf O Hf O Hf O O O Hf O Hf O O O O O Hf O O O O O O O O O O O O O O O O Hf O O Hf Hf O O O Hf O O Hf Hf O O O Hf O O Hf Hf O Hf Hf Hf O Nb O Nb O O O O O O O Nb Nb O O O O O O Sr Nb O Sr O Nb", "tags": "1100100101001000111011101110101010011110011010010110010101100001001110102121212121212111222222121111122122221112111121111112112222112222122121221111111111111111111111111", "positions_angstrom": [[2.13, 3.828, 14.62], [4.408, 8.459, 10.157], [0.344, 5.976, 6.388], [9.718, 9.804, 5.576], [3.854, 4.765, 12.826], [4.152, 6.838, 8.074], [7.251, 0.693, 5.46], [0.285, 8.441, 12.402], [0.529, 8.757, 7.695], [7.186, 10.429, 11.519], [0.458, 9.596, 9.067], [3.5, 6.407, 6.648], [1.677, 10.499, 16.749], [6.832, 5.11, 6.938], [0.654, 3.058, 8.119], [5.507, 4.121, 6.806], [9.753, 9.232, 10.076], [7.956, 5.468, 13.484], [4.543, 5.404, 15.179], [6.113, 8.684, 8.08], [3.263, 4.122, 10.229], [4.835, 3.804, 9.855], [9.759, 9.486, 11.69], [4.323, 5.068, 6.191], [7.086, 8.053, 17.599], [3.162, 2.645, 10.986], [2.568, 6.702, 14.271], [5.189, 3.599, 8.314], [0.609, 2.08, 9.416], [5.562, 2.706, 5.934], [8.24, 9.336, 12.136], [8.28, 10.356, 7.664], [4.743, 2.315, 10.602], [6.818, 10.139, 8.347], [4.544, 0.043, 5.544], [3.432, 3.455, 13.712], [3.466, 6.322, 12.992], [5.804, 9.713, 12.074], [1.789, 9.184, 9.902], [5.759, 1.071, 6.098], [3.595, 9.379, 7.695], [2.495, 6.69, 11.685], [7.944, 5.693, 9.293], [9.48, 6.137, 7.317], [4.657, 2.825, 14.546], [8.721, 3.647, 7.668], [3.735, 7.748, 5.686], [5.288, 8.507, 15.394], [0.486, 8.895, 6.061], [9.88, 2.408, 10.436], [7.844, 1.378, 11.917], [1.92, 6.02, 6.865], [4.563, 8.34, 8.499], [5.786, 4.897, 10.53], [1.916, 9.595, 5.616], [6.65, 7.376, 10.862], [0.292, 7.362, 5.491], [5.405, 8.217, 11.469], [7.09, 5.828, 10.64], [8.717, 0.44, 6.192], [3.476, 9.358, 6.066], [0.119, 4.393, 5.909], [10.071, 3.192, 6.903], [9.454, 1.879, 11.948], [9.642, 1.796, 6.191], [0.574, 0.648, 8.691], [1.968, 1.9, 10.254], [2.933, 2.398, 12.568], [7.977, 5.324, 11.878], [8.234, 5.179, 7.805], [7.008, 10.389, 9.919], [5.866, 0.78, 7.694], [6.654, 5.954, 23.013], [1.226, 8.032, 19.8], [4.905, 7.068, 22.722], [6.854, 7.027, 19.402], [6.653, 4.581, 24.485], [4.857, 4.547, 20.414], [1.407, 3.291, 24.113], [6.738, 5.617, 20.928], [3.156, 4.582, 24.484], [8.442, 5.617, 18.898], [8.405, 8.541, 24.109], [2.694, 5.505, 16.095], [1.408, 9.796, 22.526], [10.194, 0.24, 20.961], [8.44, 4.197, 20.373], [6.972, 10.299, 18.706], [3.154, 5.954, 23.01], [3.154, 9.831, 24.485], [10.155, 0.708, 23.009], [10.155, 4.584, 24.486], [3.155, 2.141, 24.54], [6.655, 7.391, 24.538], [1.443, 9.971, 20.286], [1.406, 4.545, 22.529], [10.134, 6.848, 19.016], [0.118, 0.404, 16.462], [8.411, 2.547, 18.943], [10.132, 3.216, 20.676], [6.701, 0.696, 20.94], [8.403, 4.546, 22.53], [8.405, 3.29, 24.112], [4.927, 6.175, 19.158], [10.155, 2.143, 24.537], [3.154, 7.39, 24.535], [4.905, 1.819, 22.722], [10.155, 7.394, 24.537], [8.201, 8.901, 15.487], [6.307, 3.332, 19.746], [3.716, 8.665, 19.669], [8.403, 9.795, 22.525], [7.142, 4.212, 14.171], [0.733, 5.539, 15.977], [9.498, 10.402, 18.724], [9.824, 8.099, 17.432], [8.404, 7.07, 22.721], [1.337, 5.632, 18.882], [3.068, 5.795, 20.866], [3.071, 2.332, 18.13], [3.501, 3.985, 17.208], [9.732, 3.145, 16.233], [9.935, 1.877, 17.695], [6.655, 0.705, 23.012], [8.714, 8.04, 19.928], [6.712, 5.711, 16.401], [10.154, 9.834, 24.478], [1.406, 8.541, 24.109], [4.905, 9.792, 22.528], [1.406, 1.822, 22.722], [8.315, 9.945, 20.412], [1.281, 4.211, 20.355], [4.906, 4.543, 22.527], [6.656, 2.141, 24.538], [6.656, 9.832, 24.484], [4.906, 8.538, 24.111], [1.124, 2.729, 18.554], [8.405, 1.822, 22.721], [3.155, 0.705, 23.013], [0.042, 4.02, 14.745], [1.405, 7.071, 22.72], [5.006, 10.148, 20.307], [10.154, 5.956, 23.013], [4.906, 3.29, 24.111], [10.299, 0.46, 12.07], [6.698, 1.792, 18.376], [3.021, 7.009, 17.413], [2.979, 7.012, 19.24], [3.242, 3.361, 20.02], [6.327, 8.579, 20.496], [7.185, 6.828, 13.913], [2.079, 9.288, 15.81], [1.862, 0.044, 18.406], [3.142, 0.418, 20.905], [4.809, 1.207, 18.807], [8.422, 9.558, 17.326], [2.059, 8.493, 11.604], [8.017, 0.974, 16.922], [4.714, 7.333, 12.63], [9.867, 2.876, 13.121], [6.112, 2.811, 16.928], [2.72, 1.248, 16.411], [10.144, 5.72, 20.861], [0.245, 7.797, 15.07], [6.753, 7.569, 15.633], [9.456, 5.567, 14.044], [3.966, 10.424, 14.642], [2.986, 9.595, 12.596], [5.868, 4.195, 15.58]]}, "structure_after_r2SCAN": {"cell_angstrom": [10.5, 10.5, 30.0], "elements": "O O Si O O O O O O Si Si Si Si O O Si O Si O O O Si Si O O Si O O Si O O O O Si O Si Si O O Si O O O O O O O O Si O O O Si O O O O Si Si Si Si O Si Si O O O O O Si O O Hf O O Hf O Hf Hf O O O Hf Hf O O Hf O Hf O Hf O O O Hf O Hf O O O O O Hf O O O O O O O O O O O O O O O O Hf O O Hf Hf O O O Hf O O Hf Hf O O O Hf O O Hf Hf O Hf Hf Hf O Nb O Nb O O O O O O O Nb Nb O O O O O O Sr Nb O Sr O Nb", "tags": "1100100101001000111011101110101010011110011010010110010101100001001110102121212121212111222222121111122122221112111121111112112222112222122121221111111111111111111111111", "positions_angstrom": [[2.292, 3.756, 14.641], [4.416, 8.446, 10.164], [0.344, 5.976, 6.388], [9.718, 9.804, 5.576], [3.998, 4.751, 12.864], [4.152, 6.838, 8.074], [7.251, 0.693, 5.46], [0.344, 8.414, 12.354], [0.529, 8.757, 7.695], [7.235, 10.412, 11.517], [0.458, 9.596, 9.067], [3.5, 6.407, 6.648], [1.918, 10.458, 16.754], [6.832, 5.11, 6.938], [0.654, 3.058, 8.119], [5.507, 4.121, 6.806], [9.742, 9.227, 10.054], [8.136, 5.449, 13.45], [4.705, 5.302, 15.271], [6.113, 8.684, 8.08], [3.334, 4.126, 10.271], [4.892, 3.783, 9.87], [9.802, 9.458, 11.674], [4.323, 5.068, 6.191], [7.274, 7.982, 17.589], [3.214, 2.629, 10.98], [2.715, 6.623, 14.34], [5.189, 3.599, 8.314], [0.623, 2.08, 9.419], [5.562, 2.706, 5.934], [8.283, 9.31, 12.127], [8.28, 10.356, 7.664], [4.78, 2.276, 10.561], [6.818, 10.139, 8.347], [4.544, 0.043, 5.544], [3.594, 3.415, 13.719], [3.549, 6.291, 13.018], [5.848, 9.695, 12.066], [1.786, 9.166, 9.897], [5.759, 1.071, 6.098], [3.595, 9.379, 7.695], [2.538, 6.638, 11.74], [7.966, 5.711, 9.278], [9.48, 6.137, 7.317], [4.847, 2.778, 14.503], [8.721, 3.647, 7.668], [3.735, 7.748, 5.686], [5.502, 8.478, 15.374], [0.486, 8.895, 6.061], [9.899, 2.402, 10.441], [7.896, 1.353, 11.93], [1.92, 6.02, 6.865], [4.563, 8.34, 8.499], [5.884, 4.828, 10.557], [1.916, 9.595, 5.616], [6.672, 7.354, 10.84], [0.292, 7.362, 5.491], [5.445, 8.201, 11.462], [7.152, 5.814, 10.649], [8.717, 0.44, 6.192], [3.476, 9.358, 6.066], [0.119, 4.393, 5.909], [10.071, 3.192, 6.903], [9.509, 1.855, 11.959], [9.642, 1.796, 6.191], [0.574, 0.648, 8.691], [1.988, 1.927, 10.254], [3.046, 2.386, 12.566], [8.115, 5.339, 11.836], [8.234, 5.179, 7.805], [7.021, 10.383, 9.918], [5.866, 0.78, 7.694], [6.868, 5.918, 23.019], [1.434, 7.98, 19.796], [5.12, 7.032, 22.728], [7.063, 6.98, 19.409], [6.867, 4.545, 24.491], [5.067, 4.495, 20.422], [1.621, 3.254, 24.119], [6.948, 5.573, 20.931], [3.37, 4.546, 24.49], [8.652, 5.566, 18.902], [8.62, 8.505, 24.115], [2.852, 5.395, 16.175], [1.622, 9.76, 22.533], [10.419, 0.185, 20.961], [8.641, 4.153, 20.386], [7.195, 10.241, 18.716], [3.368, 5.918, 23.017], [3.369, 9.795, 24.491], [10.37, 0.672, 23.015], [10.369, 4.548, 24.492], [3.37, 2.104, 24.546], [6.87, 7.354, 24.544], [1.664, 9.913, 20.302], [1.621, 4.509, 22.536], [10.354, 6.782, 19.012], [0.362, 0.359, 16.469], [8.632, 2.475, 18.967], [10.327, 3.189, 20.73], [6.915, 0.654, 20.942], [8.618, 4.51, 22.536], [8.62, 3.254, 24.119], [5.139, 6.115, 19.156], [10.37, 2.106, 24.543], [3.369, 7.354, 24.542], [5.12, 1.783, 22.729], [10.37, 7.357, 24.543], [8.413, 8.874, 15.507], [6.514, 3.286, 19.746], [3.922, 8.62, 19.695], [8.618, 9.759, 22.531], [7.317, 4.181, 14.099], [0.885, 5.473, 16.005], [9.722, 10.349, 18.723], [10.049, 8.041, 17.43], [8.619, 7.034, 22.728], [1.556, 5.57, 18.881], [3.284, 5.761, 20.866], [3.247, 2.218, 18.21], [3.614, 3.884, 17.287], [9.922, 3.084, 16.223], [10.137, 1.814, 17.684], [6.869, 0.669, 23.019], [8.924, 8.016, 19.877], [6.961, 5.656, 16.322], [10.369, 9.798, 24.485], [1.621, 8.505, 24.115], [5.119, 9.756, 22.534], [1.621, 1.786, 22.728], [8.534, 9.903, 20.424], [1.482, 4.157, 20.376], [5.12, 4.507, 22.534], [6.87, 2.104, 24.545], [6.87, 9.796, 24.49], [5.12, 8.502, 24.118], [1.297, 2.646, 18.61], [8.619, 1.785, 22.728], [3.369, 0.669, 23.02], [0.213, 3.988, 14.744], [1.619, 7.034, 22.727], [5.218, 10.098, 20.326], [10.369, 5.92, 23.02], [5.12, 3.253, 24.117], [10.347, 0.432, 12.044], [6.921, 1.741, 18.374], [3.23, 6.948, 17.423], [3.193, 6.966, 19.248], [3.446, 3.305, 20.067], [6.55, 8.534, 20.498], [7.372, 6.815, 13.875], [2.32, 9.241, 15.825], [2.105, 0.006, 18.418], [3.349, 0.388, 20.903], [5.036, 1.141, 18.815], [8.632, 9.472, 17.367], [2.134, 8.451, 11.585], [8.229, 0.908, 16.931], [4.775, 7.323, 12.633], [9.967, 2.836, 13.124], [6.332, 2.78, 16.935], [2.96, 1.202, 16.427], [10.356, 5.69, 20.859], [0.47, 7.762, 15.097], [6.968, 7.545, 15.609], [9.645, 5.529, 13.995], [4.166, 10.382, 14.616], [3.02, 9.55, 12.611], [6.088, 4.14, 15.556]]}, "run_times": ["melt and quench of 2 cells with the learned potential PET-MAD, 64 runs (169 atoms): 2,205 to 4,944 s each on 4 vCPUs (AMD EPYC, Intel Xeon).", "r²SCAN relaxation, 128 runs (169 atoms): 111 to 1,099 s each on 16 vCPUs (AMD EPYC, Intel Xeon).", "HSE06 single point, 4 runs (169 atoms): 455 to 618 s each on 16 vCPUs (AMD EPYC)."]}